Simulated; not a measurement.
{"formula": "SrSO4", "space_group": "Pnma", "property": "Seebeck coefficient against doping and temperature", "of": {"carriers": "holes"}, "method": {"name": "Boltzmann equation at a constant relaxation time, on r²SCAN's bands with spin–orbit coupling", "program": "The DFT code and BoltzTraP2 26.3.1", "known_error": "In our only tests with gaps over 1 eV in r²SCAN, on three oxides and TiCoSb, whose gaps reach 2.2 eV, it fell short of all 14 measured coefficients, typically by a third. Our checks add no k-points between the lines that a note describes, so a value can occasionally be off by several times what they show, above all where many bands cross near an edge, as in a supercell."}, "notes": ["Each mass is that of one parabolic band with as many holes and the same conductivity or Seebeck coefficient.", "The values without an axis are for grains of all orientations side by side.", "While one sign of carrier conducts, the coefficient depends on how the relaxation time changes with energy, and not on its length. The second set of values has scattering in proportion to the density of states, which in doped crystals missed measurements by more, nearly always falling short, and sometimes had the wrong sign.", "Doping only moves the Fermi level in the static crystal's bands, which is crude at 10²¹ per cm³. Phonon drag and polarons are left out, and whether the crystal can be so doped or so heated isn't calculated.", "The remaining notes are on the crystal's structure and ground state.", "The gap in r²SCAN is typically 20 to 30% too narrow, by our tests."], "caution": "Some of these results are doubtful; see the notes after them.", "values": {"net_doping_per_cm3": [1e+18, 1e+19, 1e+20, 1e+21], "seebeck_coefficient_microvolt_per_K": {"300 K": [723, 525, 328, 140], "600 K": [810, 612, 414, 221], "900 K": [863, 664, 466, 271]}, "seebeck_coefficient_with_scattering_by_density_of_states_microvolt_per_K": {"300 K": [678, 480, 283, 91], "600 K": [758, 560, 362, 166], "900 K": [814, 615, 417, 222]}, "seebeck_coefficient_by_axis_microvolt_per_K": {"a": {"300 K": [757, 559, 362, 180], "600 K": [854, 655, 457, 263], "900 K": [895, 697, 498, 301]}, "b": {"300 K": [731, 533, 335, 144], "600 K": [803, 605, 407, 211], "900 K": [850, 651, 453, 256]}, "c": {"300 K": [698, 500, 302, 117], "600 K": [810, 612, 414, 227], "900 K": [877, 679, 481, 288]}}, "conductivity_over_relaxation_time_1e18_per_ohm_m_s": {"300 K": [0.0071, 0.07, 0.69, 5.9], "600 K": [0.0041, 0.041, 0.4, 3.6], "900 K": [0.0027, 0.027, 0.27, 2.6]}, "conductivity_over_relaxation_time_by_axis_1e18_per_ohm_m_s": {"a": {"300 K": [0.0016, 0.016, 0.16, 1.5], "600 K": [0.0013, 0.013, 0.13, 1.2], "900 K": [0.001, 0.01, 0.1, 1.0]}, "b": {"300 K": [0.013, 0.13, 1.3, 12], "600 K": [0.0078, 0.078, 0.77, 6.9], "900 K": [0.005, 0.05, 0.5, 4.6]}, "c": {"300 K": [0.0062, 0.061, 0.59, 4.4], "600 K": [0.0031, 0.031, 0.31, 2.7], "900 K": [0.0022, 0.022, 0.22, 2.1]}}, "fermi_level_below_the_valence_band_top_eV": {"300 K": [-0.16, -0.1, -0.04, 0.03], "600 K": [-0.39, -0.27, -0.15, -0.02], "900 K": [-0.64, -0.46, -0.28, -0.1]}, "conductivity_mass_in_electron_masses": {"300 K": [4.0, 4.0, 4.1, 4.8], "600 K": [6.9, 7.0, 7.0, 7.8], "900 K": [10, 10, 10, 11]}, "seebeck_mass_in_electron_masses": {"300 K": [5.9, 5.9, 5.9, 5.5], "600 K": [5.8, 5.8, 5.8, 5.7], "900 K": [5.8, 5.8, 5.8, 5.8]}, "highest_power_factor_over_relaxation_time_1e10_W_per_m_K2_s": {"300 K": 12, "600 K": 18, "900 K": 19}, "doping_at_that_power_factor_per_cm3": {"300 K": 6e+20, "600 K": 1e+21, "900 K": 1e+21}, "seebeck_coefficient_at_that_power_factor_microvolt_per_K": {"300 K": 178, "600 K": 221, "900 K": 271}, "gap_of_these_bands_eV": 6.98}, "structure": {"cell": {"a": 8.361, "b": 5.353, "c": 6.883}, "sites": [["Sr", "4c", 0.1838, 0.25, 0.1572], ["S", "4c", 0.0629, 0.25, 0.6842], ["O", "4c", 0.1952, 0.25, 0.542], ["O", "4c", 0.4057, 0.25, 0.9095], ["O", "8d", 0.0781, 0.0249, 0.8104]], "relaxed_in": "r²SCAN", "starting_structure": "a measured one from the Crystallography Open Database"}, "ground_state": {"method": "r²SCAN", "program": "dft", "energy_above_hull_meV_per_atom": 0, "magnetic_order": "none"}, "notes_on_the_results": {"notes": ["The bands have a gap of 6.98 eV, against a gap of 6.98 eV without spin–orbit coupling.", "Within 0.3 eV of their top, the valence bands have maxima at a point near k = (0, 0, 0.32) (2 valleys), at the zone-boundary point k = (0.5, 0, 0.5) (one valley, 0.02 eV lower), at a point near k = (0.31, 0, 0.1) (2 valleys, 0.11 eV lower), at the zone-boundary point k = (0, 0.5, 0.5) (one valley, shared by 2 bands, 0.11 eV lower) and further off at other points. Here k is in the reciprocal axes of the conventional cell. Valleys with a barrier of under 15 meV between them count as one. Where two bands cross, the interpolation can make the crossing look like a valley.", "The sums count the calculated bands' states within 1.2 eV of the band edges, with BoltzTraP2's limit on the Fermi function's argument (fd._FD_XMAX) set to 60. For the second set, our script finds the mean squared velocity at each energy in bins of 0.005 meV, on up to eight randomly shifted k-meshes.", "BoltzTraP2 interpolated the bands from 281 k-points that symmetry leaves distinct, and misses further points near the edges by about 2 meV. The crystal's lattice planes lie up to 8.4 Å apart, so each k-point near a band edge was put on a line of 12 across the zone, at right angles to those planes. As a check, the sums were repeated with lines of half as many, and with a Fourier series that is smoother from one line to the next, each time with other random shifts. That changes the given tables of Seebeck coefficients and conductivities by 3% or less, with a coefficient's size taken as at least 86 μV/K and at most 500.", "The highest power factor is sought among the dopings of 10¹⁷ to 10²¹ per cm³ that give the coefficient the carriers' own sign, and leave the Fermi level within 0.5 eV of the gap. At 600 and 900 K it is still rising at one of those limits."]}, "run_times": {"this_property": ["r²SCAN+SOC single point with band energies, 4 runs (24 atoms, 36 k-points): from 23 s (bands at 30 k-points) to 6.2 min (bands at 186 k-points) on 16 vCPUs, summing to 7.8 min.", "BoltzTraP2, band interpolation and Boltzmann transport, 3 runs (24 atoms, 16 bands): from 24 s (194 irreducible k-points) to 28 s (281 irreducible k-points) on 4 vCPUs (AMD EPYC), summing to 77 s.", "BoltzTraP2, band interpolation and search for valleys (24 atoms, 16 bands, 101 irreducible k-points): 4 s on 4 vCPUs (AMD EPYC).", "Together these used 2.2 vCPU-hours."]}}